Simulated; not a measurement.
{"material": "amorphous Hf₇₁Al₂₉ oxynitride with 30% N", "nominal_atomic_percent": {"Al": 11.1, "Hf": 27.17, "N": 18.52, "O": 43.21}, "how_its_cells_were_made": "The learned potential PET-MAD-S 1.6 cooled 6 melts of about 102 atoms (starting temperature 4000 to 4500 K) at 88 to 98 K/ps, with its pressure corrected to DFT's, to 45% of their starting temperature, and then to 300 K in a few ps. VASP, in r²SCAN+rVV10 without spin, then relaxed each glass's atoms and volume at 0 K. Springs kept the hot anions from pairing. So fast a quench leaves more disorder than a real glass has, and the composition may really crystallise or unmix.", "cells": 6, "density": {"method": "The volume that VASP's r²SCAN+rVV10 gave after the learned potential's quench.", "known_error": "It was 4% from the measured density (root mean square) in 45 oxide glasses and dense films.", "g_per_cm3": 8.45}, "thermal_conductivity": {"method": "Calculated by the harmonic theory of Allen and Feldman, in r²SCAN+rVV10 without spin, by our plane-wave PAW DFT code. That relaxed each cell's atoms again at its volume, to 0.003 eV/Å, and found its force constants by perturbation theory, at 500 eV and Γ. They were interpolated to 4×4×4 wavevectors, with the long-ranged forces of the Born charges. A mode's diffusivity sums its couplings to the others by the heat flux, and we gave that sum's delta function a Gaussian's standard deviation of 1.2 to 1.3 meV, which is four spacings of the lower half of the modes. The modes have Bose–Einstein statistics, and the structure is frozen at every temperature. Anharmonicity, the long free paths of sound waves, any electrons' heat and a film's interfaces are left out.", "known_error": "It usually reads low, and it failed its check on films. For about 55 bulk oxide glasses at room temperature, it gave a median 0.8 of the measured value, and 0.65 to 1.1 for eight in ten. About a quarter of those were measured as diffusivities, which we multiplied by our own heat capacities. For 19 oxide and nitride films the median was 0.8 too, but that range was 0.5 to 1.6, and it predicted the changes between one laboratory's films no better than assuming none. In–Zn and In–Ga–Zn oxides read 0.45 to 0.75, and no oxide of Hf or Zr could be checked. Other temperatures are nearly unchecked, and the cold values can be much lower still, as Si₃N₄'s was at 100 K.", "numerical_tests": "In tests on three to fourteen oxide cells each, other k-points, a higher cutoff or HSE06 moved the value at 300 K by under 2%. Twice the atoms moved Al₂O₃'s by 2%, and SiO₂'s by −1 ± 8%. VASP's force constants, with our own sum, agreed within 3% in two cells.", "cautions": ["Some of these results are doubtful; see the notes after them."], "at_300_k_w_per_m_k": 0.814, "its_standard_error_over_the_cells": 0.007, "by_cell_at_300_k_w_per_m_k": {"1": 0.819, "2": 0.835, "3": 0.795, "4": 0.823, "5": 0.795, "6": 0.816}, "thermal_diffusivity_at_300_k_mm2_per_s": 0.325, "by_temperature_w_per_m_k": {"100 K": 0.371, "150 K": 0.525, "200 K": 0.649, "250 K": 0.743, "300 K": 0.814, "400 K": 0.904, "500 K": 0.956, "600 K": 0.988}, "notes_on_the_results": {"cautions": ["In cell 2, the Bragg reflections are near or over our limit for a glass, so there may be some crystalline order."]}}, "minimum_thermal_conductivity": {"method": "Cahill and Pohl's formula, for comparison, with the speeds of sound from Voigt's averages of VASP's r²SCAN+rVV10 elastic constants. For those a learned potential proposed how the ions follow a strain.", "known_error": "For about 75 oxides and nitrides, the value at 300 K was a median 1.0 times the measured one, and 0.7 to 1.6 for eight in ten. Such cells' Young's moduli average about a fifth under the measured ones, so the speeds are probably a tenth low.", "longitudinal_and_transverse_speeds_km_per_s": [5.24, 2.83], "at_300_k_w_per_m_k": 1.0, "at_high_temperature_w_per_m_k": 1.2}, "thermodynamics": {"method": "Our harmonic sums over the same r²SCAN+rVV10 modes of our DFT code, at constant volume.", "known_error": "They weren't checked against measurements. They leave out anharmonicity, expansion, the glass transition and the configurational entropy.", "heat_capacity_j_per_g_k": {"100 K": 0.118, "150 K": 0.178, "200 K": 0.228, "250 K": 0.267, "300 K": 0.296, "400 K": 0.335, "500 K": 0.358, "600 K": 0.371}, "vibrational_entropy_at_300_k_j_per_k_and_mole_of_atoms": 18.6, "zero_point_energy_mev_per_atom": 73.8}, "vibrations": {"method": "Our sums over the same harmonic r²SCAN+rVV10 modes and Allen–Feldman diffusivities of our DFT code, with the cells pooled. A participation ratio is 1 where all atoms share a mode's energy equally.", "known_error": "They weren't checked against measurements. In four cells of various glasses, VASP's wavenumbers agreed within about 5 cm⁻¹ (root mean square). So small a cell describes the lowest band poorly, and overstates a localised mode's participation ratio.", "columns": ["per cent of the modes", "their mean diffusivity in mm²/s", "per cent of the conductivity at 300 K", "their mean participation ratio at Γ", "per cent of the infrared intensity at Γ, by the Born charges of every cell"], "by_wavenumber_per_cm": {"0 to 50": [1.3, 0.909, 5.1, 0.15, 0.2], "50 to 100": [7.4, 0.461, 14.3, 0.21, 0.7], "100 to 150": [9.9, 0.351, 14.3, 0.22, 1.1], "150 to 200": [7.9, 0.301, 9.5, 0.28, 2.2], "200 to 250": [6.8, 0.254, 6.6, 0.32, 5.4], "250 to 300": [6.0, 0.262, 5.8, 0.33, 7.3], "300 to 350": [6.5, 0.304, 6.9, 0.35, 10.2], "350 to 400": [6.7, 0.322, 7.1, 0.35, 11.0], "400 to 450": [6.9, 0.328, 6.8, 0.34, 11.3], "450 to 500": [6.7, 0.314, 5.9, 0.33, 9.5], "500 to 550": [6.2, 0.297, 4.8, 0.31, 10.4], "550 to 600": [5.7, 0.27, 3.6, 0.31, 8.4], "600 to 650": [4.9, 0.266, 2.7, 0.27, 6.3], "650 to 700": [4.4, 0.285, 2.4, 0.25, 5.1], "700 to 750": [4.1, 0.27, 1.9, 0.24, 3.6], "750 to 800": [3.4, 0.252, 1.3, 0.19, 3.0], "800 to 850": [2.9, 0.204, 0.8, 0.13, 2.3], "850 to 900": [1.8, 0.147, 0.3, 0.08, 1.7], "900 to 950": [0.4, 0.037, 0.0, 0.04, 0.3]}}, "dielectric_response": {"method": "Perturbation theory in r²SCAN+rVV10 by our DFT code, on a shifted 2×2×2 mesh, with the ions' part from the harmonic modes at Γ. One soft mode can dominate that part in a cell, so these are medians over every cell.", "known_error": "These weren't themselves checked against measurements. In 356 oxide cells both constants were a median 2% above those of a method in VASP, whose static constant erred by about 25% against measured oxides. That one was 1.6 to 1.8 times too high for five of nine films with much La or Zr, and only 0.4 to 0.6 of the four highest measured constants, those of Nb₂O₅, SrTa₂O₆, LaLuO₃ and a bismuth borate.", "electronic_dielectric_constant": 4.93, "static_dielectric_constant": 20.9, "mean_born_charges_e": {"Al": 2.95, "Hf": 4.81, "N": -3.02, "O": -2.49}}, "run_times": ["r²SCAN+rVV10 relaxation, perturbation theory with a field and Allen–Feldman sums in our DFT code, 6 runs (99 to 102 atoms): 664 to 874 s each on 16 vCPUs (AMD EPYC)."]}